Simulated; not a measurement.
{"material": "amorphous Ge₂₂Te₅₆S₁₁Se₁₁", "family": "selector and phase-change alloys", "design": {"base": "Te", "second": "Ge", "second_percent": 22, "third": "Se", "third_percent": 11, "fourth": "S", "fourth_percent": 11}, "nominal_atomic_percent": {"Ge": 22.0, "S": 11.0, "Se": 11.0, "Te": 56.0}, "method": "One cell of this glass, which learned potentials quenched from the melt and DFT then relaxed. One cell's values scatter about the glass's. The melts were cooled under a load, which was chosen to bring six trial glasses near their measured densities. So fast a quench leaves more disorder than a real glass has, and the composition may really crystallise or unmix. VASP then calculated the cells in r²SCAN+rVV10 at one k-point, without spin. A cell counts as relaxed if no force is over 0.15 eV/Å. A learned potential proposes how the ions follow a strain or a field, and directions in which it slides are pinned. That can leave one cell's modulus a fifth too high. The moduli are Voigt's averages, an upper bound. Neighbours are counted within 0.4 Å of the sum of their covalent radii but not across four-membered rings, and their means are over the atoms. The mean bond length averages each kind of bond's median. The formation energy is from the elements' crystals and molecules, whose runs had their own cutoff and k-meshes, with no correction. The electrons' responses are plain r²SCAN's. The spectrum is of independent electrons on a finer mesh, with the empty bands raised by HSE06's shift. Tauc's line is fitted where α is 100,000 to 400,000 per cm. The index is at 1550 nm, from that spectrum alone. The index leaves out the defects' absorption, below the Tauc gap or under 0.25 eV in r²SCAN. A nearly gapless cell's index can be a fifth from the others'.", "check_against_measurements": {"summary": "Against measurements on chalcogenide films and glasses, this method's mean error, and its root-mean-square error in a change, were: density 3% low and 4% (32 cases, and 1 with no value); Young's modulus 14% low and 20% (32 cases); index 7% high and 11% (18 cases); dielectric constant κ 4% high and 24% (8 cases, and 2 with no value); Tauc gap 22% low and 29% (27 cases). Over amorphous materials of all sorts, they were 1% high and 2% for 50 bond lengths, and 1% high and 13% for 53 coordination numbers. Between like materials the Tauc gap did no better than predicting no change. There were too few cases to judge dielectric constant κ. No formation energy or thermal conductivity was compared.", "properties": {"density": {"bar": "met", "least_change_taken_as_resolved": "10%"}, "Young's modulus": {"bar": "missed, with an error in a change of 20%, against a bar of 13% and 44% for predicting no change", "least_change_taken_as_resolved": "22%"}, "refractive index": {"bar": "missed, with an error in a change of 11%, against a bar of 3.5% and 22% for predicting no change", "least_change_taken_as_resolved": "13%"}, "mean bond length": {"bar": "missed, with an error in a change of 2.7% among films, against a bar of 2% and 22% for predicting no change", "least_change_taken_as_resolved": "4%"}, "mean coordination number": {"bar": "missed, with an error in a change of 13% (15% among films), against a bar of 10% and 69% for predicting no change", "least_change_taken_as_resolved": "17%"}}, "failed": {"Tauc gap, between like materials": "an error in a change of 29%, against a bar of 9% and 24% for predicting no change"}}, "atoms_in_the_cell": {"Ge": 22, "S": 11, "Se": 11, "Te": 56}, "density_g_per_cm3": 4.929, "youngs_modulus_gpa": 17.643, "mean_coordination": 2.56, "mean_bond_length_angstrom": 2.591, "formation_energy_ev_per_atom": -0.026, "bulk_modulus_gpa": 13.753, "shear_modulus_gpa": 6.859, "failures": [], "structure_from_the_learned_potential": {"cubic_cell_side_angstrom": 14.913, "positions_angstrom": {"Ge": [[4.668, 5.587, 13.209], [13.434, 7.328, 12.458], [5.704, 6.812, 5.533], [13.493, 3.253, 1.822], [4.468, 13.733, 5.829], [10.465, 9.372, 12.2], [0.175, 8.246, 9.49], [6.857, 0.8, 7.768], [2.176, 11.849, 3.581], [6.139, 7.323, 0.866], [9.952, 12.205, 11.469], [7.876, 6.819, 13.004], [10.334, 13.742, 8.455], [2.038, 3.506, 3.718], [13.86, 4.142, 9.434], [12.963, 6.065, 4.458], [2.098, 12.545, 14.115], [3.81, 2.092, 6.976], [3.827, 6.889, 3.285], [0.656, 0.515, 0.243], [1.767, 5.963, 12.372], [2.107, 14.868, 2.163]], "S": [[5.523, 5.461, 3.754], [8.969, 10.856, 12.981], [6.59, 8.437, 13.881], [3.688, 7.809, 5.328], [11.404, 10.659, 10.655], [5.402, 5.261, 0.368], [4.541, 8.495, 1.859], [14.708, 8.948, 11.573], [3.032, 4.122, 12.779], [5.887, 2.023, 6.162], [2.768, 0.273, 6.163]], "Se": [[0.023, 6.262, 13.99], [9.272, 7.558, 11.198], [3.436, 7.581, 12.83], [8.498, 12.906, 9.721], [5.671, 13.629, 7.894], [3.499, 11.564, 5.556], [6.53, 5.264, 11.775], [7.383, 8.427, 4.927], [0.202, 6.849, 5.123], [11.945, 8.566, 13.869], [0.786, 13.773, 3.817]], "Te": [[4.329, 7.084, 9.095], [11.95, 3.304, 13.44], [3.637, 12.788, 1.443], [12.315, 14.517, 10.009], [5.149, 12.993, 11.568], [8.507, 4.252, 5.732], [7.97, 1.375, 3.368], [10.742, 11.54, 6.904], [8.094, 9.07, 8.798], [1.916, 5.594, 2.151], [2.127, 0.009, 13.106], [14.509, 9.241, 5.688], [13.681, 0.039, 7.219], [5.815, 9.224, 10.203], [11.881, 9.135, 2.577], [1.155, 5.741, 9.788], [3.716, 2.392, 9.538], [2.21, 9.728, 8.757], [9.42, 10.073, 1.814], [6.08, 13.722, 3.751], [14.662, 2.177, 11.099], [10.994, 7.693, 4.942], [10.246, 14.157, 3.71], [9.899, 3.472, 3.357], [12.694, 5.734, 1.882], [3.432, 11.043, 12.496], [9.27, 3.333, 12.661], [9.398, 5.707, 14.801], [12.173, 5.465, 11.079], [6.693, 10.236, 6.607], [9.986, 12.841, 1.264], [10.517, 5.474, 7.199], [14.648, 11.619, 14.456], [13.408, 14.007, 0.401], [6.176, 5.59, 7.771], [6.808, 13.351, 13.699], [8.292, 12.364, 5.261], [12.317, 12.319, 4.815], [12.603, 3.995, 6.0], [0.35, 3.043, 14.844], [1.096, 9.631, 3.078], [14.59, 2.32, 3.996], [7.957, 1.933, 0.54], [14.805, 12.436, 7.144], [2.529, 4.185, 6.181], [6.665, 1.976, 10.074], [11.034, 14.213, 12.544], [1.314, 12.199, 9.578], [9.427, 0.916, 7.073], [8.415, 7.058, 2.123], [11.511, 1.745, 1.022], [12.981, 8.297, 8.049], [1.026, 1.045, 8.952], [9.576, 2.425, 9.984], [5.652, 0.82, 14.583], [3.798, 1.859, 2.705]]}}, "structure_relaxed_by_dft": {"cubic_cell_side_angstrom": 14.974, "positions_angstrom": {"Ge": [[4.689, 5.592, 13.302], [13.476, 7.333, 12.496], [5.785, 6.829, 5.577], [13.529, 3.344, 1.853], [4.548, 13.86, 5.863], [10.511, 9.425, 12.272], [0.225, 8.162, 9.556], [7.001, 0.866, 7.781], [2.235, 11.928, 3.616], [6.151, 7.357, 0.872], [10.061, 12.274, 11.534], [7.89, 6.889, 13.082], [10.378, 13.756, 8.462], [2.076, 3.479, 3.795], [13.929, 4.036, 9.548], [12.96, 6.168, 4.428], [1.965, 12.514, 14.247], [3.909, 2.128, 7.063], [3.878, 6.891, 3.341], [0.584, 0.484, 0.276], [1.774, 5.922, 12.453], [2.114, 14.937, 2.148]], "S": [[5.58, 5.47, 3.788], [9.05, 10.939, 13.058], [6.562, 8.491, 13.939], [3.766, 7.829, 5.382], [11.472, 10.692, 10.706], [5.449, 5.27, 0.395], [4.538, 8.505, 1.888], [14.785, 8.933, 11.623], [3.066, 4.103, 12.895], [5.971, 2.063, 6.174], [2.846, 0.333, 6.193]], "Se": [[14.961, 6.234, 14.03], [9.278, 7.622, 11.269], [3.43, 7.566, 12.911], [8.564, 12.979, 9.791], [5.802, 13.754, 7.909], [3.612, 11.677, 5.572], [6.549, 5.324, 11.842], [7.447, 8.466, 4.946], [0.149, 7.047, 4.903], [12.006, 8.586, 13.933], [0.881, 13.879, 3.899]], "Te": [[4.401, 7.018, 9.208], [11.963, 3.286, 13.542], [3.621, 12.845, 1.421], [12.384, 14.533, 9.987], [4.917, 13.041, 11.524], [8.557, 4.195, 5.783], [7.921, 1.435, 3.301], [10.758, 11.58, 6.873], [8.09, 9.193, 8.83], [1.94, 5.575, 2.233], [1.974, 14.859, 13.148], [14.505, 9.355, 5.921], [13.841, 14.883, 7.304], [5.774, 9.321, 10.186], [11.961, 9.139, 2.498], [1.178, 5.648, 9.862], [3.827, 2.351, 9.627], [2.303, 9.583, 8.798], [9.457, 10.098, 1.767], [6.1, 13.818, 3.729], [14.731, 2.051, 11.193], [11.002, 7.807, 4.891], [10.243, 14.149, 3.665], [9.911, 3.493, 3.328], [12.708, 5.839, 1.82], [3.301, 11.055, 12.563], [9.31, 3.437, 12.663], [9.426, 5.741, 14.834], [12.227, 5.568, 11.034], [6.686, 10.242, 6.619], [9.948, 12.843, 1.198], [10.522, 5.621, 7.149], [14.558, 11.651, 14.616], [13.389, 14.079, 0.624], [6.307, 5.647, 7.821], [6.695, 13.468, 13.539], [8.295, 12.425, 5.196], [12.33, 12.444, 4.789], [12.641, 4.148, 6.082], [0.318, 3.029, 14.927], [1.155, 9.695, 3.252], [14.635, 2.389, 4.043], [7.855, 1.957, 0.499], [0.031, 12.367, 7.063], [2.602, 4.197, 6.232], [6.846, 2.183, 10.019], [11.144, 14.293, 12.577], [1.214, 11.985, 9.61], [9.55, 0.868, 7.058], [8.424, 7.092, 2.116], [11.538, 1.81, 1.04], [13.062, 8.234, 8.131], [1.053, 1.025, 8.974], [9.783, 2.558, 10.038], [5.55, 0.852, 14.573], [3.829, 1.857, 2.709]]}}, "run_times": ["melt and quench on a learned NEP in LAMMPS, and an anneal on PET-MAD-S 1.6, 6 runs (100 atoms): 835 to 1,040 s each on 4 vCPUs (AMD EPYC).", "r²SCAN+rVV10 relaxation in VASP, 6 runs (100 atoms): 784 to 1,508 s each on 16 vCPUs (AMD EPYC, Intel Xeon).", "r²SCAN response to a field in VASP, with no result, 3 runs: 185 to 9,989 s each on 16 vCPUs (AMD EPYC).", "r²SCAN+rVV10 elastic constants in VASP, 6 runs (100 atoms): 892 to 2,512 s each on 16 vCPUs (AMD EPYC, Intel Xeon).", "HSE06 levels in VASP, 4 runs (100 atoms): 152 to 476 s each on 16 vCPUs (AMD EPYC, Intel Xeon).", "r²SCAN optical spectrum in VASP, 4 runs (100 atoms): 613 to 1,160 s each on 16 vCPUs (AMD EPYC, Intel Xeon).", "r²SCAN response to a field in VASP (100 atoms): 3,542 s on 16 vCPUs (Intel Xeon)."]}